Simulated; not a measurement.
{"film": "amorphous Ga–Zn oxide (Ga:Zn = 5:1)", "defect": "one H in an oxygen vacancy", "series": "Single H atoms in oxygen vacancies in amorphous Ga–Zn oxide (Ga:Zn = 5:1), from site to site", "method": "Plane-wave PAW DFT in our DFT code, at the one k-point (¼, ¼, ¼) and at the film's own fixed lattice. r²SCAN found the structures, with the middle of a smooth cutoff at 330 eV in the searches and then at 540 eV. HSE06, DD-PBE0 and HISS are single points at those structures, at 510 eV. DD-PBE0 has 1/ε∞ = 0.309 of exact exchange, by the film's calculated ε∞, and HISS is a double range-separated hybrid. An even number of electrons was relaxed without spin, and then tested for a lower magnetic state in r²SCAN, but in the hybrids only at saddles with a narrow gap. \"HSE06, relaxed\" is no single point, but has each structure converged again in HSE06. At each charge DFT relaxed starting structures about the site, and for a full shell that stayed there a learned potential proposed more. The lowest form at the site was taken, which needn't be the lowest in the cell. Where hops were searched, it then settled, step by step, into any lower minimum that it reaches with its electrons kept, either over less than 0.2 eV or, if that minimum is no hop away, by a way no higher than its lowest hop. Values are for the settled form unless they say otherwise. Only forms with the H on metal were searched, and a hydroxyl beside trapped electrons may lie lower. Further electrons count as the defect's if a metal within 4.2 Å of the H has a good share of them, so their trap may be a new bond beside it. Some starts at −1 moved metals or an O by 1 to 3 Å to make room for one, and how fast such a form arises is unknown. The learned potential followed up only the first round of those starts, and only where that gave a new or lower form. A formation energy has the Fermi level at the conduction edge, counts O from ½O₂ and H from ½H₂ at rest, and has Kumagai and Oba's correction for a charge's images. A level (q/q′) is the Fermi level at which those charges tie. Levels are counted from the same method's conduction edge in the perfect cell, with its atoms at rest, so a negative one is in the gap and a positive one in the band. That edge is at Γ, from a 2×2×2 mesh. Electrons that spread over more than a quarter of the atoms are the band's, and give no value. Atoms' shares and charges, lengths and harmonic wavenumbers are r²SCAN's. A free energy adds the ideal gas and three modes for each atom that comes or goes, and no other change in the film's vibrations or edges. To see whether the glass itself had relaxed, each full shell's form was undone, with any missing O put back in the best of up to 25 holes. A form one hop away wasn't, and may include such a gain. It's the end of one of the lowest few hops, and others may end lower. In, Ga and Zn count as bonded to O within 2.65, 2.35 and 2.5 Å, and to H within 2.45, 2.2 and 2.25. A bond to O is broken or made if it passes that by 0.15 Å on both sides. Coordinates are in Å from the O, the vacant site, the H or the middle of two H.", "film's_making": "The film is modelled by 8 cubic, periodic and stoichiometric cells of 174 atoms, with no surface and no hydrogen of their own. A learned potential cooled each from a melt, at 10 K/ps from 1,900 to 700 K, at no pressure. r²SCAN relaxed the cells to zero pressure, though a cube keeps a shear stress of about 1 GPa, and aged them: it put a vacancy (neutral, and +2) or a proton at each O, or a hydride beside each metal atom, relaxed, undid that and relaxed again, and kept any form that was over 0.04 eV lower with no O–O or metal–metal bond. A wider search can still find lower ones. A sputtered or ALD film isn't made so, and its structure may differ.", "known_errors": "At 34 sites r²SCAN's search was repeated with twice the effort and another seed. Of their 60 forms, 49 kept their energy within 0.05 eV. Seven came out lower, by up to 0.4 eV (about 30% of r²SCAN's gap), and four higher, by up to 0.75. Forms in five compositions were relaxed again in cells eight times as large, in r²SCAN at the lower cutoff and with no new search. Some bare vacancies then gave their electrons to the band, and fell by 0.4 to 1.5 eV (30% of r²SCAN's gap or more), so the small cell can hold forms that a film wouldn't. They were all three neutral ones whose filled level lay within 0.3 eV of the conduction edge, three of 13 from there to 0.7, and seven of nine at +1 within 0.6, but none of 13 deeper forms. With electrons kept at the defect, 39 levels moved by 0.05 eV (root mean square; 4% of that gap), and 81 formation energies by 0.06, but 20 others, in which more than five atoms move over 0.5 Å, by 0.18 (15%). At the same structures, 16 r²SCAN levels differed in VASP by 0.04 eV, and 40 formation energies by 0.07 (root mean squares; 3 and 5% of the gap). From each method's conduction edge, 29 levels lay on average 0.57 eV higher in r²SCAN than in the RPA with G₀W₀'s edge, and 0.40 higher in HSE06 (19 and 14% of G₀W₀'s gap). DD-PBE0's and HISS's differed from the RPA's by 2 and 5% of it (root mean squares), though their gaps are 17% wider. Those tests were made before starts that rearrange the film were added at −1. With about twice the starts, that form's energy then stayed within 0.05 eV at 11 of 16 sites, fell at two, by up to 0.7 eV (about half of r²SCAN's gap), and rose at three, by up to 0.5. In cells eight times as large, 20 forms with two electrons trapped beside one H were relaxed again too. Five of the nine whose filled level lay over r²SCAN's conduction edge or within 0.3 eV of it gave them to the band, but none of 11 deeper ones. With their electrons kept, their levels moved by 0.05 eV (root mean square; 3% of r²SCAN's gap). ", "lab_check": "We found no measured thermodynamic level or formation energy of this defect in an amorphous film, so those and their trends with composition are unchecked. In crystalline ZnO, r²SCAN makes H on an O site a shallow donor, as is observed. Five of hydrogen's harmonic wavenumbers in crystalline ZnO and In₂O₃ were 5.3% from measured ones in r²SCAN (root mean square, with the stretches' anharmonicity taken out), which just misses our bar of 5%. This defect's two were 8% low and 5% high. HSE06's gap of amorphous InGaZnO₄ is 21% under measured ones, and DD-PBE0's and HISS's are 8 to 9% over.", "cell": {"atoms": "Ga60 Zn12 O102", "side_Å": 12.89, "film's_density_g/cm³": 5.2}, "site": "cell 2, site 161 (Ga3), an O that was chosen at random, apart from its cell's others, but its defect then led to a lower form of the cell, in which it needn't be a typical one", "that_O_in_the_perfect_film": {"its_metals_(and_how_many_O_each_has)": "Ga at 1.85 Å (4 O), Ga at 1.87 Å (4 O), Ga at 1.95 Å (5 O)", "Bader_charge_e": -1.32, "electron's_potential_energy_over_the_mean_at_O_eV": 0.0, "atoms_within_3.5_Å_xyz": "O 0.00 0.00 0.00; Ga 1.52 -0.32 -0.99; Ga -1.39 -0.29 -1.21; Ga -0.13 -0.26 1.93; O -0.32 -1.18 -2.36; O -2.53 -0.99 0.07; O 2.59 0.93 -0.11; O -0.83 1.46 2.25; O 0.65 -2.11 1.74; O 2.06 -2.08 -0.68; O 0.90 2.77 -1.41; O -2.28 1.20 -1.98; O 1.31 0.45 2.95; O -1.74 -1.25 2.59; O 1.98 0.28 -2.71; Ga 0.78 -3.28 0.20; Ga 2.16 2.74 0.07"}, "cell's_gap_eV": {"r²SCAN": 2.33, "HSE06": 3.55, "DD-PBE0": 4.87, "HISS": 4.54, "HSE06, relaxed": 3.61}, "calculated_static_permittivity_in_the_correction": 11.0, "charges": [{"charge": "+1", "starting_structures": "26, of which 1 went to another place or bonding", "hydrogen_is": "H on metal", "hydrogen": [{"nearest_O_Å": 2.445, "its_metals": "Ga at 1.61 Å (4 O), Ga at 1.98 Å (4 O)", "Bader_charge_e": -0.45}], "from_the_chosen_site_Å": 0.46, "film's_change": {"furthest_move": "O by 0.46 Å", "bonds_broken": "1 Zn–O", "bonds_made": "1 Ga–O"}, "atoms_within_3.5_Å_xyz": "H 0.00 0.00 0.00; Ga 1.39 -0.45 -0.68; Ga -1.55 -0.64 -1.06; O -0.20 -1.46 -1.95; O -2.29 -1.09 0.58; O 2.50 0.74 0.32; Ga -0.20 -0.50 2.78; O -0.68 1.25 2.48; O -2.20 1.07 -1.59; O 0.94 2.64 -1.00; O 2.03 -2.17 -0.27; O 1.97 0.16 -2.36; O 0.48 -2.18 2.12; Ga 2.21 2.58 0.49", "H's_wavenumbers_cm⁻¹": [1693, 1039, 607], "formation_energy_eV": {"r²SCAN": 4.03, "HSE06": 4.2, "DD-PBE0": 4.83, "HISS": 4.92, "HSE06, relaxed": 4.22}, "of_which_the_images'_correction_in_r²SCAN_eV": 0.14, "to_add_for_a_free_energy_eV": {"for its O, against 0.2 bar of O₂": {"100 °C": -0.4}, "for its H, against 0.05 bar of H₂": {"100 °C": 0.32, "250 °C": 0.44}, "note": "Those two gases can't be in equilibrium together. In H₂, water sets a far lower potential for O, which wasn't calculated."}}, {"charge": "0", "starting_structures": "10, of which 5 gave electrons to the conduction band", "hydrogen_is": "H on metal", "hydrogen": [{"nearest_O_Å": 2.467, "its_metals": "Ga at 1.71 Å (4 O), Ga at 1.84 Å (3 O)", "Bader_charge_e": -0.44}], "trapped_electrons": {"of_the_highest_filled_level": "Ga with 3 O has 20% (and gains 0.39 e), Ga with 3 O has 12% (and gains 0.34 e), Ga with 4 O has 6% (and gains 0.17 e)", "closest_of_those_metals": "Ga–Ga at 2.63 Å, against 2.92 in the perfect film"}, "from_the_chosen_site_Å": 0.49, "film's_change": {"furthest_move": "Ga by 0.22 Å"}, "trapped_electrons'_Kohn–Sham_level_eV": {"r²SCAN": -0.3, "HSE06": -0.92, "DD-PBE0": -2.04, "HISS": -1.51, "HSE06, relaxed": -0.94}, "formation_energy_eV": {"r²SCAN": 5.19, "HSE06": 5.15, "DD-PBE0": 5.27, "HISS": 5.58, "HSE06, relaxed": 5.15}}, {"charge": "−1", "starting_structures": "54, of which 18 gave electrons to the conduction band, 1 trapped their charge elsewhere in the film and 3 went to another place or bonding", "hydrogen_is": "H on metal", "hydrogen": [{"nearest_O_Å": 2.415, "its_metals": "Ga at 1.55 Å (4 O), Ga at 1.86 Å (3 O)", "Bader_charge_e": -0.46}], "trapped_electrons": {"of_the_highest_filled_level": "Ga with 3 O has 19% (and gains 0.72 e), Ga with 3 O has 12% (and gains 0.55 e)", "closest_of_those_metals": "Ga–Ga at 2.43 Å, against 2.92 in the perfect film"}, "from_the_chosen_site_Å": 0.73, "film's_change": {"furthest_move": "O by 1.59 Å", "move_over_0.5_Å": "2 O", "bonds_made": "1 Ga–O"}, "atoms_within_3.5_Å_xyz": "H 0.00 0.00 0.00; Ga -0.37 -0.07 1.50; Ga 0.92 0.00 -1.61; O 0.51 -2.00 1.26; Ga -1.46 0.14 -2.05; O 2.16 1.15 -0.74; O -1.10 1.71 1.66; O 1.58 -1.77 -1.39; O -2.62 -0.65 -0.67; O 0.99 0.70 2.55; O -1.97 -1.04 1.97; Ga 0.57 -3.06 -0.33; Ga -2.23 -2.32 0.59; O -1.23 -3.10 -0.86", "H's_wavenumbers_cm⁻¹": [2076, 744, 614], "trapped_electrons'_Kohn–Sham_level_eV": {"r²SCAN": -1.05, "HSE06": -1.84, "DD-PBE0": -3.01, "HISS": -2.53, "HSE06, relaxed": -1.81}, "formation_energy_eV": {"r²SCAN": 4.77, "HSE06": 4.43, "DD-PBE0": 4.0, "HISS": 4.45, "HSE06, relaxed": 4.4}, "of_which_the_images'_correction_in_r²SCAN_eV": 0.13, "to_add_for_a_free_energy_eV": {"for its O, against 0.2 bar of O₂": {"100 °C": -0.4}, "for its H, against 0.05 bar of H₂": {"100 °C": 0.33}, "note": "Those two gases can't be in equilibrium together. In H₂, water sets a far lower potential for O, which wasn't calculated."}}], "level_(+1/−1)_from_the_conduction_edge_eV": {"r²SCAN": 0.37, "HSE06": 0.11, "DD-PBE0": -0.41, "HISS": -0.23, "HSE06, relaxed": 0.09}, "stable_charge_at_the_conduction_edge,_before_any_hop": {"r²SCAN": "+1", "HSE06": "+1", "DD-PBE0": "−1", "HISS": "−1", "HSE06, relaxed": "+1"}, "those_methods_agree_on_it": false, "notes": ["Adding this defect and undoing it lowered the cell by 0.05 eV in r²SCAN, so the search began again from the lower cell, in which the chosen O may have moved, and all values are counted from that.", "At charge 0, in r²SCAN, the highest filled level lies over the conduction edge or within 0.6 eV of it, so in a larger cell the band may take its electrons.", "At charge −1, a start in which the vacancy or its H went to another place or bonding lay 0.2 eV lower in the search."], "note_on_the_runs": "A run of rough relaxations has up to four, with the time of all and the steps of the longest.", "run_times": ["rough r²SCAN relaxations of a search, in our DFT code, 41 runs (174 atoms): 88 to 1,813 s each on 4 vCPUs (AMD EPYC, Intel Xeon).", "relaxations with a learned potential, and not DFT, 4 runs (174 atoms): 5 to 8 s each on one shared H100.", "rough r²SCAN relaxations of a search, in our DFT code, 33 runs (174 atoms): 9 to 46 s each on one H100.", "r²SCAN relaxation and single point, in our DFT code, 4 runs (174 atoms): 12 to 22 s each on one H100.", "single points in HSE06, DD-PBE0, HISS, with the search for lower states, in our DFT code, 4 runs (174 atoms): 37 to 178 s each on one H100.", "HSE06 relaxation and single point, in our DFT code, 4 runs (174 atoms): 26 to 85 s each on one H100.", "r²SCAN force constants by finite differences, in our DFT code, 3 runs (174 atoms): 324 to 468 s each on 8 vCPUs (AMD EPYC 9755).", "the molecule O₂ in each method, in our DFT code (2 atoms): 44 s on one H200.", "the molecule H₂ in each method, in our DFT code (2 atoms): 41 s on one H200.", "single points in r²SCAN, HSE06, DD-PBE0, HISS, with the search for lower states, in our DFT code (174 atoms): 147 s on one H100.", "single points in HSE06, with the search for lower states, in our DFT code (174 atoms): 44 s on one H100.", "r²SCAN relaxation and single point, in our DFT code (174 atoms): 355 s on 8 vCPUs (Intel Xeon)."]}